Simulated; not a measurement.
{"formula": "Al5O8", "space_group": "P6_3mc", "property": "relaxed structure and formation energy", "method": {"name": "r²SCAN", "program": "dft", "known_error": "On oxides and halides in our tests, it missed measured formation enthalpies by 0.07 eV per atom and volumes by 1% on average. Its competing phases and elements may have used one too. Put on one zero, their energies agreed within 0.13 meV per atom in nine of ten, but about one magnetic run in fifty ended in another state."}, "notes": ["A learned potential took the relaxation's first steps, and DFT finished it. No distortion of lower symmetry was looked for, except any that an order of spins or orbitals brings, so the crystal may be unstable against one.", "The hull is built from a list of measured and predicted phases of these elements, in the same method. Most of those were relaxed by a learned potential and then loosely by DFT, which in a few left the potential's cell as it was.", "The states at the Fermi level are averaged over about 0.1 eV.", "A label such as Al1 counts that element's sites, in the structure's order.", "The formation energy is relative to fcc Al and O₂ molecules.", "Without a U, r²SCAN can turn an insulating oxide or halide with moments into a metal.", "r²SCAN can give a metal moments that are too large, or that the real one lacks, and can choose the wrong order."], "caution": "Some of these results are doubtful; see the notes after them.", "structure": {"cell": {"a": 5.541, "c": 8.939}, "sites": [["Al", "2b", "1/3", "2/3", 0], ["Al", "2b", "1/3", "2/3", 0.4127], ["Al", "6c", 0.1617, 0.8383, 0.688], ["O", "2a", 0, 0, 0.087], ["O", "2b", "1/3", "2/3", 0.7978], ["O", "6c", 0.1714, 0.8286, 0.2995], ["O", "6c", 0.4876, 0.5124, 0.5585]], "relaxed_in": "r²SCAN", "before_relaxation": {"source": "a calculated one from the Alexandria database", "space_group": "P6_3mc", "cell": {"a": 5.614, "c": 8.958}, "sites": [["Al", "2b", "1/3", "2/3", 0], ["Al", "2b", "1/3", "2/3", 0.406], ["Al", "6c", 0.1622, 0.8378, 0.6864], ["O", "2a", 0, 0, 0.0833], ["O", "2b", "1/3", "2/3", 0.7964], ["O", "6c", 0.1705, 0.8295, 0.2958], ["O", "6c", 0.4872, 0.5128, 0.5553]]}}, "values": {"formation_energy_eV_per_atom": -3.071, "energy_above_hull_meV_per_atom": 111, "cohesive_energy_eV_per_atom": 6.2, "band_gap_eV": 0.0, "states_at_fermi_level_per_eV_per_atom": 0.34, "unenhanced_sommerfeld_coefficient_mJ_per_K2_per_mol_of_atoms": 0.8, "density_g_per_cm3": 3.67, "volume_Å3_per_atom": 9.14, "magnetic_order": "ferromagnetic", "kind_of_order_is_decided_in_this_method": false, "net_moment_μB_per_formula_unit": 1.0, "dimensions_of_bonding": 3, "is_polar": true, "nearest_neighbours_Å": {"Al–O": 1.8}, "neighbours": {"Al1": "4 O (3 at 1.80 and 1 at 1.81 Å) [AlO₄ tetrahedron]", "Al2 and Al3": "6 O at 1.80 to 1.97 Å [AlO₆ octahedron, angles 81 to 98°]", "O1": "3 Al at 1.80 Å", "O2": "4 Al (1 at 1.81 and 3 at 1.92 Å)", "O3": "3 Al (1 at 1.85 and 2 at 1.89 Å)", "O4": "4 Al (1 at 1.80, 2 at 1.95 and 1 at 1.97 Å)"}, "shortest_distances_of_other_pairs_Å": {"Al–Al": 2.69}, "lowest_mixture_of_other_formulas": [{"formula": "Al2O3", "space_group": "R-3c", "share_of_atoms": 0.962, "formation_energy_eV_per_atom": -3.308, "structure_is_from": "the Materials Project"}, {"formula": "O2", "space_group": "C2/m", "share_of_atoms": 0.038, "formation_energy_eV_per_atom": -0.028, "structure_is_from": "the Materials Project"}], "energy_above_that_mixture_meV_per_atom": 111}, "notes_on_the_results": {"notes": ["Learned potentials relaxed some other structures of this formula and put them higher, and DFT didn't calculate them. The nearest is in space group F-43m, and is estimated to lie about 85 meV per atom higher.", "The relaxed crystal is itself among the listed phases, one from the Materials Project, and the Materials Project or the COD lists a sample in its space group. But such lists sometimes leave out a sample's hydrogen, and with so much oxygen that one may really be a hydrate or a hydroxide, so this crystal needn't have been made.", "The magnetic order is undecided, since the lowest states are too close to rank with confidence.", "Its Fermi level lies about 0.3 eV below a gap of about 5.9 eV, with 2 holes between them for every 26 atoms."]}, "run_times": {"relaxation_and_ground_state": ["The learned potential PET-MAD, first guess at the structure, which DFT may not use (26 atoms): 14 s on 4 vCPUs (Intel Xeon).", "r²SCAN single point, 4 runs (26 atoms): from 11 s (108 k-points, light settings) to 22 s (48 k-points, spin-polarised) on 4 vCPUs, summing to 69 s.", "r²SCAN single point, 12 runs (spin-polarised): from 5 s (26 atoms, 108 k-points, light settings) to 2.0 min (52 atoms, 72 k-points, light settings) on 16 vCPUs (AMD EPYC), summing to 5.5 min.", "r²SCAN relaxation, 5 runs (spin-polarised): from 33 s (26 atoms, 245 k-points, 9 steps) to 72 s (26 atoms, 245 k-points, 8 steps) on 16 vCPUs (AMD EPYC), summing to 4.3 min.", "r²SCAN single point with band energies, 2 runs (26 atoms, 486 k-points, spin-polarised): 22 s (bands at 17 k-points) and 33 s (bands at 95 k-points) on 16 vCPUs (AMD EPYC).", "Together these used 3.0 vCPU-hours."]}}